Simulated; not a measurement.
{"formula": "RbCrUO6", "space_group": "P2_1/c", "property": "band gap", "method": {"name": "HSE06, without phonons or spin–orbit coupling, but for the values that name the coupling", "program": "dft", "known_error": "In our tests on 44 magnetic insulators of 3d metals, HSE06 missed the measured gap, mostly an edge of absorption, by 0.7 eV on average, and was usually too wide."}, "notes": ["Excitations within a partly filled d shell can absorb light far below this gap.", "That is with the moments along c, and is only an estimate, since a magnet's band edges may be other states in the two methods.", "Coordinates of k are in the reciprocal axes of the conventional cell.", "The remaining notes are on the crystal's structure and ground state.", "r²SCAN+U can choose the wrong magnetic order, or give one to a crystal that really has none."], "caution": "The crystal's structure or ground state is in some doubt; see the notes after the results.", "structure": {"cell": {"a": 6.979, "b": 8.331, "c": 10.511, "beta": 105.92}, "sites": [["Rb", "4e", 0.0394, 0.2364, 0.3617], ["Cr", "4e", 0.3849, 0.8578, 0.4441], ["U", "4e", 0.4863, 0.0199, 0.1774], ["O", "4e", 0.1552, 0.6306, 0.9331], ["O", "4e", 0.2221, 0.0617, 0.1204], ["O", "4e", 0.2503, 0.0219, 0.7614], ["O", "4e", 0.4178, 0.7092, 0.7865], ["O", "4e", 0.4592, 0.0611, 0.3957], ["O", "4e", 0.4705, 0.6592, 0.5068]], "relaxed_in": "r²SCAN+U (U = 1 eV on Cr and 1 eV on uranium)", "starting_structure": "a measured one from the Crystallography Open Database"}, "values": {"band_gap_eV": 3.51, "gap_type": "direct", "valence_top_at": "zone-boundary point k = (0, 0.5, 0.5)", "conduction_bottom_at": "zone-boundary point k = (0, 0.5, 0.5)", "least_direct_gap_eV": 3.51, "band_gap_with_spin_orbit_eV": 3.34, "sizes_of_the_largest_moments_within_atomic_spheres_μB": {"Cr": 0.81, "O": 0.12}}, "ground_state": {"method": "r²SCAN+U", "program": "dft", "energy_above_hull_meV_per_atom": 0, "band_gap_eV": 1.93, "band_gap_with_spin_orbit_eV": 1.76, "magnetic_order": "antiferromagnetic"}, "notes_on_the_results": {"notes": ["The conduction bands are as low at the zone-boundary point k = (0.5, 0.5, 0), to within 0.01 eV.", "A uranyl group also absorbs light from about 2.5 eV (Skrodzki et al., 2018, Sci. Rep. 8, 11629), by an excitation within the group, which a band gap leaves out.", "The gap with spin–orbit coupling is HSE06's, less the 0.17 eV that the coupling takes from the gap in r²SCAN+U on this structure.", "The remaining notes are on the crystal's structure and ground state.", "One compound that might be among its lowest competing phases, Rb₂Cr₂U₂O₁₇ (space group P2_1/c, with 92 atoms in its primitive cell), went uncalculated, so the energy above the hull may be too low.", "The ground state's band edges weren't searched for again with spin–orbit coupling, so its gap with that may be too wide."]}, "run_times": {"this_property": ["HSE06 single point with band energies (36 atoms, 12 k-points, bands at 7 k-points, spin-polarised): 27 min on 16 vCPUs (AMD EPYC)."]}}